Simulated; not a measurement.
{"formula": "Cs2TlBiBr6", "space_group": "P2_1/c", "property": "electric field gradients and quadrupole couplings", "method": {"name": "r²SCAN+rVV10", "program": "dft", "known_error": "In our tests on 74 crystals, 83 quadrupole couplings of various elements lay typically 10% from the measured ones, and within 25% four times in five, though small ones can be far off."}, "notes": ["The gradients are for atoms at rest. Vzz is the tensor's principal value of largest size. A coupling is the size of eQVzz/h, for the isotope's tabulated quadrupole moment Q (Stone, IAEA, INDC(NDS)-0833, 2021, and for Bi arXiv:2503.19488). A site's number counts its element's sites in the structure's order. The gradients are calculated with harder PAW data than usual, which can change the gradients at elements other than Bi by about a tenth.", "Spin–orbit coupling is left out, which can move the gradients at and beside Tl and Bi. In our tests it moved some heavy elements' by next to nothing, and Bi's in Bi₂Se₃ by over half.", "The remaining notes are on the crystal's structure and ground state.", "Without spin–orbit coupling, the gap in r²SCAN+rVV10 of a compound of Pb, Bi or Po can be far wider than the real one, as it is in PbTe and Bi₂Te₃.", "With spin–orbit coupling a gap in r²SCAN+rVV10 is usually too narrow, so it needn't be nearer the real one than the gap without."], "caution": "The crystal's structure or ground state is in some doubt; see the notes after the results.", "values": {"sites": {"Cs": {"Vzz_1e21_V_per_m2": -2.35, "asymmetry": 0.79, "isotope": "133Cs", "quadrupole_coupling_size_MHz": 0.195, "highest_NQR_line_MHz": 0.039}, "Tl": {"Vzz_1e21_V_per_m2": 3.5, "asymmetry": 0.51}, "Bi": {"Vzz_1e21_V_per_m2": 1.99, "asymmetry": 0.16, "Vzz_axis": "at 78° to its shortest bond (to Br)", "isotope": "209Bi", "quadrupole_coupling_size_MHz": 20.3, "highest_NQR_line_MHz": 3.37}, "Br1": {"Vzz_1e21_V_per_m2": 22.6, "asymmetry": 0.05, "isotope": "79Br", "quadrupole_coupling_size_MHz": 168, "highest_NQR_line_MHz": 84.2}, "Br2": {"Vzz_1e21_V_per_m2": 23.4, "asymmetry": 0.09, "isotope": "79Br", "quadrupole_coupling_size_MHz": 175, "highest_NQR_line_MHz": 87.5}, "Br3": {"Vzz_1e21_V_per_m2": 23.5, "asymmetry": 0.14, "isotope": "79Br", "quadrupole_coupling_size_MHz": 175, "highest_NQR_line_MHz": 87.9}}}, "structure": {"cell": {"a": 7.766, "b": 8.661, "c": 14.064, "beta": 122.9}, "sites": [["Cs", "4e", 0.2177, 0.0821, 0.7536], ["Tl", "2a", 0, 0, 0], ["Bi", "2d", 0.5, 0, 0.5], ["Br", "4e", 0.1545, 0.173, 0.4634], ["Br", "4e", 0.2929, 0.7115, 0.4633], ["Br", "4e", 0.3362, 0.0097, 0.2626]], "relaxed_in": "r²SCAN+rVV10", "starting_structure": "a calculated one from the Alexandria database"}, "ground_state": {"method": "r²SCAN+rVV10", "program": "dft", "energy_above_hull_meV_per_atom": 18, "magnetic_order": "none"}, "notes_on_the_results": {"notes": ["By Löwdin's projections, Bi's p orbital along the axis of Vzz holds 0.67 electrons, and the two across it 0.67 each on average. These counts move charge from anions to cations, so they compare only between sites with like neighbours, and to about 0.03 electron. In our tests an imbalance of under 0.2 electron followed the gradient poorly.", "The remaining notes are on the crystal's structure and ground state.", "Learned potentials relaxed some other structures of this formula and put them higher, and DFT didn't calculate them, so one may still be lower."]}, "run_times": {"this_property": ["r²SCAN+rVV10 single point with electric field gradients (20 atoms, 60 k-points, 800 eV cutoff): 1.9 min on 16 vCPUs (Intel Xeon).", "r²SCAN+rVV10 single point (20 atoms, 60 k-points): 32 s on 16 vCPUs (Intel Xeon).", "Together these used 39 vCPU-minutes."]}}